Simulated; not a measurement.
{"formula": "TaFeGe", "space_group": "Pnma", "property": "magnetocrystalline anisotropy and orbital moments", "method": {"name": "r²SCAN with spin–orbit coupling, in the projected form, by second variation, summed by tetrahedra, without the spins' canting", "program": "dft", "known_error": "On 20 ferromagnetic metals in our tests, given their measured structures and orders, it had the measured easy direction for 16 and the anisotropy constant within a factor of two for 10, but another order can reverse its sign. r²SCAN has no unique form for spins that can tilt. On 60 random magnets with small cells, in the DFT code but with smearing, older PAW data and coarser k-meshes, the spin–orbit part in its multicollinear form, which we trust less, differed from the projected form's by a median of 21%, and had the other sign for 6."}, "notes": ["These values belong to the calculated collinear order, which may well not be the real one, and another order would have others.", "With so heavy an element, second variation can be a third off a self-consistent result.", "The anisotropy is for 0 K, and includes the dipolar energy. We haven't tested the orbital moments against measurements.", "The remaining notes are on the crystal's structure and ground state.", "r²SCAN can give a metal moments that are too large, or that the real one lacks, and can choose the wrong order."], "structure": {"cell": {"a": 6.413, "b": 3.565, "c": 7.626}, "sites": [["Ta", "4c", 0.0378, 0.25, 0.1627], ["Fe", "4c", 0.1351, 0.25, 0.5615], ["Ge", "4c", 0.2634, 0.25, 0.8643]], "relaxed_in": "r²SCAN", "starting_structure": "a calculated one from the Materials Project"}, "values": {"anisotropy_constant_MJ_per_m3": 4.27, "anisotropy_energy_meV_per_magnetic_atom": 1.2, "easy_axis": "b", "hard_axis": "c", "direction_is_clear_of_the_k_point_error": true, "orbital_moments_μB": {"spins along b": {"Ta": -0.013, "Fe": 0.151}, "spins along a": {"Ta": 0.001, "Fe": 0.136}}}, "ground_state": {"method": "r²SCAN", "program": "dft", "energy_above_hull_meV_per_atom": 0, "magnetic_order": "antiferromagnetic"}, "notes_on_the_results": {"notes": ["In the calculated order, spins are parallel out to 3.57 Å, and opposed in all of the Fe–Fe pairs at 4.31 Å and in all at 4.46 Å. The real crystal's pattern can be another.", "Spin–orbit coupling is added to the collinear state by second variation. In r²SCAN the spin moments within atomic spheres are Fe ±2.51 μB.", "The easiest direction is b. Spins along a cost 1.16 meV per magnetic atom more, and along c, the hardest, 1.78. The barrier between the first two is K = 4.27 MJ/m³, to within about 0.15 from the k-points and how they are summed.", "In meV per magnetic atom, the energy along a less that along b is made of +1.11 from spin–orbit coupling in second variation with smearing, +0.03 from removing the smearing and +0.02 from the dipolar fields between the atoms (without a sample's shape). Half the change in each element's spin–orbit energy is Ta +1.06, Fe −0.03, Ge +0.09. That splits what two elements cause together equally between them, and would add up to the first part if second order were exact.", "Orbital moments are means over a site's atoms, projected on orthogonalised (Löwdin) atomic orbitals, in second variation, and positive where parallel to the atom's spin.", "The dipolar part is summed over the spin density of the run without spin–orbit coupling. It leaves out each atom's field on itself, taking an atom to be all the points that lie nearest to it.", "In its projected form, r²SCAN sees the spin density only along the direction that is being tested, so a tilt of the spins away from that direction has no exchange field. Symmetry lets the spins cant when they lie along some of these directions. The projected form leaves out the energy of that canting, which can exceed the whole anisotropy, and reverse its sign.", "The finest k-mesh has 1,728 points. The directions' energies are summed on it by tetrahedra, which have no smearing but converge more slowly with the k-mesh. The density, the spin and orbital moments and the elements' shares have a Gaussian smearing of 0.1 eV. The PAW data and the cutoff, of 561 eV, are the defaults of the DFT code."]}, "run_times": {"this_property": ["r²SCAN single point (12 atoms, 216 k-points, spin-polarised): 37 s on 8 vCPUs (Intel Xeon).", "NumPy and SciPy, dipolar sum over the spin density: 6 s on 8 vCPUs (Intel Xeon).", "r²SCAN single point with force-theorem magnetic anisotropy, continued from the converged state (12 atoms, 216 k-points, 1,728-point k-mesh for the non-self-consistent bands, spin-polarised): 9.5 min on 8 vCPUs (Intel Xeon).", "Together these used 82 vCPU-minutes."]}}